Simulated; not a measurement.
{"formula": "Y2Ge2O7", "space_group": "Fd-3m", "property": "point defect", "of": {"defect": "Gd on Y's site"}, "method": {"name": "HSE06 supercell at one k-point, with the atoms held where r²SCAN left them after a search in PBEsol, and corrected for its size, with the 4f electrons of Gd held in the core, as many as Gd³⁺ has", "program": "VASP 6.6.1, with our DFT code for the band gap and the permittivities, and pydefect 0.10.1 for the correction", "known_error": "This sort of defect wasn't checked systematically, but donors' levels deeper than 0.1 eV were 0.3 eV from measured ones on average, and anion vacancies' 0.5 eV; any level at which the 4f shell of Gd gains or loses an electron is missing, and so is any charge that needs one."}, "notes": ["An electron that might trap itself beside it wasn't sought.", "The remaining notes are on the crystal's structure and ground state.", "The gap in r²SCAN is typically 20 to 30% too narrow, by our tests."], "caution": "Some of these results are doubtful; see the notes after them.", "values": {"stable_charges": null, "transition_levels": null}, "structure": {"origin_choice": 2, "cell": {"a": 9.915}, "sites": [["Y", "16c", 0, 0, 0], ["Ge", "16d", 0.5, 0.5, 0.5], ["O", "8a", 0.125, 0.125, 0.125], ["O", "48f", 0.4236, 0.125, 0.125]], "relaxed_in": "r²SCAN", "starting_structure": "a calculated one from the Materials Project"}, "ground_state": {"method": "r²SCAN", "program": "our DFT code", "energy_above_hull_meV_per_atom": 0, "magnetic_order": "none"}, "notes_on_the_results": {"notes": ["Charges from +2 to −2 were calculated, in a supercell of 88 atoms whose images lie 9.9 Å apart. There, at one mean-value k-point, away from Γ, VASP relaxed 15 defect structures with PBEsol, and then, with r²SCAN, the best at each charge that the defect held. A relaxation stops, often at its first step in the second functional, once it is predicted to gain under 4 meV more in the first or 8 meV in the second, and that gain is counted. One that runs out of steps may have up to 50 meV left. The size correction (after Kumagai and Oba) uses a static permittivity of 16.7.", "VASP then ran HSE06 on two of the defect's structures and on the perfect cell, with the atoms held. Those are the states that were stable in r²SCAN or might become so, and the hybrid hasn't tested any other charge. The valence-band top is the perfect cell's highest level, moved by r²SCAN's step from its k-point to the true top, and the gap of 5.2 eV is HSE06's by our DFT code.", "Its levels in HSE06 aren't settled, since the study in r²SCAN, with self-interaction taken out, traps a hole on it, and the hybrid binds it less than that study does, and by under 0.6 eV if at all, on a structure from that study.", "Counting from the valence-band top, the study from r²SCAN's energies, in the same gap, has (+1/0) at 0.55 eV. That study's energy at a charge of +1 isn't plain r²SCAN's, whose self-interaction tends to spread a carrier. The trapped hole's energy is taken from its orbital, as calculated in the same structure without that carrier. Not all of that study's levels are settled.", "These further numbers aren't settled. By HSE06's own states, at +1 and 0, (+1/0) lies 0.19 eV above the valence-band top."]}, "run_times": {"this_property": ["Our DFT code, r²SCAN single point (22 atoms, 4×4×4 k-mesh): 6 s on 4 vCPUs (Intel Xeon 6975P-C).", "Our DFT code, HSE06 single point with band energies, 2 runs (22 atoms, 3×3×3 k-mesh, bands at 1 k-point): 18 to 24 s each on 16 vCPUs (AMD EPYC).", "Our DFT code, r²SCAN single point with band energies (22 atoms, 4×4×4 k-mesh, bands at 4 k-points): 7 s on 4 vCPUs (Intel Xeon 6975P-C).", "Our DFT code, r²SCAN DFPT Γ-point phonons, permittivity and Born charges with their ground state (22 atoms, 4×4×4 k-mesh, further k-points of its own for the field's response): 7.3 min on 4 vCPUs (AMD EPYC 7R43).", "pydefect, finite-size charge corrections, 19 runs: 2 to 5 s each on 4 vCPUs, summing to 50 s.", "Its runs, timed or not, include those on the perfect crystal, and the semilocal search for the defect's structures."]}}